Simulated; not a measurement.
{"formula": "Na2MoF6", "space_group": "P4_2/mnm", "property": "a calculation that gave no result", "of": {"calculation": "magnetocrystalline anisotropy", "settings": {"functional": "r2SCAN", "self-consistent": true}}, "method": {"name": "magnetocrystalline anisotropy, for the crystal as relaxed in r²SCAN+U (U = 2.7 eV on Mo)", "program": "dft"}, "notes": ["The remaining notes are on the crystal's structure and ground state.", "The gap in r²SCAN+U may be too narrow, but a U on Mo or W can also open a gap in a crystal that is really a metal.", "r²SCAN+U can choose the wrong magnetic order, or give one to a crystal that really has none."], "caution": "The crystal's structure or ground state is in some doubt; see the notes after the results.", "structure": {"cell": {"a": 4.989, "c": 10.182}, "sites": [["Na", "4e", 0, 0, 0.3352], ["Mo", "2a", 0, 0, 0], ["F", "4f", 0.2764, 0.2764, 0], ["F", "8j", 0.3167, 0.3167, 0.3529]], "relaxed_in": "r²SCAN+U (U = 2.7 eV on Mo)", "starting_structure": "a calculated one from the Alexandria database"}, "ground_state": {"method": "r²SCAN+U", "program": "dft", "energy_above_hull_meV_per_atom": 0, "magnetic_order": "ferromagnetic", "kind_of_order_is_decided_in_this_method": false}, "notes_on_the_results": {"notes": ["The anisotropy is not settled, since letting the spins cant changes it by more than their canting explains, as where the runs fill the orbitals in different ways. The finest k-mesh has 64 points, with a smearing of 0.05 eV.", "The remaining notes are on the crystal's structure and ground state.", "The magnetic order is undecided, since the lowest states are too close to rank with confidence."]}, "run_times": {"this_calculation": ["r²SCAN single point with force-theorem magnetic anisotropy, stopped by an error (18 atoms, 75 k-points, spin-polarised): 16 s on 16 vCPUs (Intel Xeon).", "r²SCAN single point, 2 runs (18 atoms, spin-polarised): 17 s (75 k-points) and 20 s (64 k-points) on 4 vCPUs (AMD EPYC).", "pymatgen, Ewald sums of magnetic dipoles: 1 s on 4 vCPUs (AMD EPYC).", "r²SCAN+SOC single point, 4 runs (18 atoms, 64 k-points): 53 s to 4.0 min each on 16 vCPUs, summing to 7.5 min.", "Together these used 2.1 vCPU-hours."]}}